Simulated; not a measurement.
{"material": "amorphous As₃₅Ge₂₃Se₄₂", "nominal_atomic_percent": {"As": 35.0, "Ge": 23.0, "Se": 42.0}, "how_its_cells_were_made": "A learned potential (a NEP) cooled 6 melts of about 99 atoms (starting temperature 1200 K) at 0.7 K/ps, under 0.3 GPa, and another, PET-MAD, annealed them. VASP, in r²SCAN+rVV10 without spin, then relaxed each glass's atoms and volume at 0 K. The melts were cooled under a load, which was chosen to bring six trial glasses near their measured densities. So fast a quench leaves more disorder than a real glass has, and the composition may really crystallise or unmix.", "cell": "Number 5 of 6. One cell's values scatter about the glass's.", "atoms_in_the_cell": {"As": 36, "Ge": 23, "Se": 43}, "structure": {"method": "A learned potential's quench, last relaxed in r²SCAN+rVV10 by our DFT code.", "cubic_cell_side_angstrom": 14.323, "positions_angstrom": {"As": [[10.52, 3.63, 1.74], [1.92, 6.31, 0.93], [1.01, 1.19, 4.64], [9.53, 10.32, 11.81], [7.18, 11.3, 0.3], [9.81, 1.42, 0.88], [7.69, 7.09, 1.73], [4.1, 13.01, 5.34], [10.23, 12.56, 12.81], [7.76, 5.42, 6.62], [9.69, 5.15, 8.16], [9.37, 6.21, 3.34], [10.99, 0.44, 10.31], [8.21, 13.07, 11.44], [12.85, 6.29, 4.37], [0.99, 4.01, 1.39], [5.52, 1.09, 8.33], [7.15, 10.98, 12.14], [0.52, 7.73, 4.83], [5.78, 5.71, 2.6], [9.4, 12.23, 0.77], [13.66, 9.25, 6.49], [12.14, 2.48, 3.25], [11.88, 1.08, 13.85], [5.14, 8.45, 0.01], [10.77, 7.4, 8.41], [3.09, 1.73, 8.09], [13.29, 1.05, 9.49], [2.24, 14.27, 6.45], [10.85, 2.93, 10.72], [10.47, 8.46, 6.17], [7.0, 3.81, 1.6], [0.54, 12.69, 7.47], [13.26, 0.23, 7.17], [13.44, 1.32, 1.44], [8.71, 3.84, 3.43]], "Ge": [[4.16, 8.5, 7.38], [4.42, 6.16, 0.55], [13.52, 7.48, 12.95], [12.64, 7.67, 2.38], [4.15, 13.99, 11.0], [1.77, 9.26, 0.71], [8.33, 12.42, 5.36], [13.89, 12.42, 0.4], [7.12, 0.3, 12.96], [13.95, 4.2, 3.52], [11.19, 13.26, 7.31], [5.6, 0.56, 5.94], [2.95, 5.77, 9.58], [8.38, 7.38, 5.29], [10.69, 10.17, 0.7], [2.53, 13.71, 14.04], [6.87, 9.31, 5.77], [13.86, 6.35, 9.71], [3.24, 6.62, 11.86], [1.18, 8.94, 8.1], [3.2, 1.63, 3.63], [6.57, 6.08, 8.64], [9.55, 10.13, 7.76]], "Se": [[0.76, 3.43, 5.53], [8.6, 2.18, 13.24], [12.44, 3.22, 8.88], [7.75, 0.38, 4.98], [1.02, 4.44, 9.87], [12.84, 10.42, 13.96], [5.31, 13.17, 9.12], [3.54, 12.19, 12.32], [5.29, 1.49, 12.01], [8.74, 8.55, 9.3], [4.8, 2.63, 5.07], [0.11, 11.47, 5.48], [7.32, 10.88, 3.9], [4.77, 4.46, 8.91], [10.69, 12.53, 5.1], [1.69, 11.82, 1.28], [3.18, 3.03, 1.74], [3.01, 10.46, 8.13], [8.09, 5.36, 0.09], [3.63, 8.88, 12.46], [9.77, 0.62, 8.24], [12.14, 6.2, 11.29], [2.36, 6.84, 7.46], [8.23, 5.2, 10.1], [7.87, 11.82, 7.6], [13.27, 6.42, 7.45], [12.52, 6.23, 0.54], [4.67, 8.34, 5.13], [11.43, 11.36, 8.74], [12.25, 3.17, 12.71], [10.88, 9.22, 2.87], [0.2, 9.17, 2.84], [4.85, 5.13, 12.75], [1.26, 5.72, 12.98], [9.83, 8.6, 13.47], [12.6, 13.46, 2.1], [3.95, 9.38, 1.87], [0.22, 13.8, 12.96], [6.33, 13.51, 0.58], [5.54, 8.17, 9.24], [0.58, 8.47, 10.33], [2.22, 0.8, 10.1], [3.92, 13.74, 3.1]]}}, "density": {"method": "The volume that VASP's r²SCAN+rVV10 gave after the learned potential's quench.", "known_error": "It was about 4% under the measured density in 32 chalcogenide glasses and films.", "g_per_cm3": 4.39}, "thermal_conductivity": {"method": "Calculated by the harmonic theory of Allen and Feldman, in r²SCAN+rVV10 without spin, by our plane-wave PAW DFT code. That relaxed the cell's atoms again at its volume, to 0.003 eV/Å, and found its force constants by perturbation theory, at 300 eV and Γ. They were interpolated to 4×4×4 wavevectors, with the long-ranged forces of the Born charges. A mode's diffusivity sums its couplings to the others by the heat flux, and we gave that sum's delta function a Gaussian's standard deviation of 0.44 meV, which is four spacings of the lower half of the modes. The modes have Bose–Einstein statistics, and the structure is frozen at every temperature. Anharmonicity, the long free paths of sound waves, any electrons' heat and a film's interfaces are left out.", "known_error": "It usually reads low, and it failed its check on changes. For about 35 chalcogenide glasses and films at room temperature, it gave a median of about 0.75 of the measured value, and 0.6 to 1.15 for eight in ten. Most bulk selenides read about 0.7, as did Ge₂Sb₂Te₅, the best-measured film, while one laboratory's films and two Te-rich glasses mostly read high. It followed the changes among bulk Ge–Ga–Se glasses, but among like tellurides it did worse than assuming none. Other temperatures are unchecked, and many such glasses soften or crystallise below 600 K.", "at_300_k_w_per_m_k": 0.146, "along_x_y_and_z_at_300_k_w_per_m_k": [0.169, 0.138, 0.132], "by_temperature_w_per_m_k": {"100 K": 0.13, "150 K": 0.139, "200 K": 0.143, "250 K": 0.145, "300 K": 0.146, "400 K": 0.147, "500 K": 0.148, "600 K": 0.148}}, "dielectric_response": {"method": "Perturbation theory in r²SCAN+rVV10 by our DFT code, on one shifted k-point, with the ions' part from the harmonic modes at Γ. One soft mode can dominate that part in a cell.", "known_error": "These weren't checked against measurements, and defect levels in a quenched cell's gap can inflate them. In 99 chalcogenide cells the electronic constant was a median 6% above that of a method in VASP, and the static one 9%. In this cell, the program warned that the k-points may be too few for this response.", "electronic_dielectric_constant": 8.51, "static_dielectric_constant": 11.9, "mean_born_charges_e": {"As": 0.34, "Ge": 2.14, "Se": -1.43}}, "run_times": ["r²SCAN+rVV10 relaxation, perturbation theory with a field and Allen–Feldman sums in our DFT code (102 atoms): 1,148 s on 16 vCPUs (AMD EPYC)."]}